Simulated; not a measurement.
{"formula": "LiMgPtGe", "space_group": "F-43m", "property": "Bader charges", "method": {"name": "r²SCAN, with Bader's analysis of the density", "program": "our DFT code", "known_error": "In our tests on over 100 crystals, our DFT code's and VASP's mean charges of an element differed by 0.01 e in the median, and by about 0.3 e at most, in perchlorates, where our DFT code's match a calculation with all the electrons."}, "notes": ["A Bader charge is not an oxidation state: in a salt it's usually smaller, and in an alloy it also counts how the atoms share the space.", "Our own script averages the atoms' charges, and gives any maximum of the density on a bond between two like atoms of a non-metal or metalloid to those atoms.", "Electrons between the atoms, as in an electride, count as an atom's unless the density has a maximum there.", "The values leave out spin–orbit coupling."], "values": {"mean_charges_e": {"Li": 0.86, "Mg": 1.6, "Pt": -2.07, "Ge": -0.39}, "mean_basin_volumes_Å3": {"Li": 3.3, "Mg": 5.7, "Pt": 29.7, "Ge": 20.8}}, "structure": {"cell": {"a": 6.196}, "sites": [["Li", "4a", 0, 0, 0], ["Mg", "4c", 0.25, 0.25, 0.25], ["Pt", "4b", 0.5, 0.5, 0.5], ["Ge", "4d", 0.75, 0.75, 0.75]], "relaxed_in": "r²SCAN", "starting_structure": "a calculated one from the Open Quantum Materials Database"}, "ground_state": {"method": "r²SCAN", "program": "our DFT code", "energy_above_hull_meV_per_atom": 0, "magnetic_order": "none"}, "run_times": {"this_property": ["Our DFT code, r²SCAN single point with Bader charges (4 atoms, 15×15×15 k-mesh): 15 s on 4 vCPUs (Intel Xeon)."]}}